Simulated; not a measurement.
{"formula": "NiSi4P4", "space_group": "P1", "property": "optical response and colour of a metal", "method": {"name": "r²SCAN", "program": "dft", "known_error": "In our tests on 21 metals, its reflectance near 633 nm missed the measured one by 4 percentage points in the median, but by 19 to 28 in copper, TiN and AuAl₂, and in an earlier test by 38 in VN."}, "notes": ["The spectrum is that of independent particles, without local fields or spin–orbit coupling. The free electrons' damping isn't calculated, but taken as 0.1 eV. The transitions between bands are smeared by 0.1 eV, and their lifetimes, which would smooth peaks and dips, are left out.", "A reflectance is a flat surface's at normal incidence, and the colour is that of its mirror reflection in daylight. They and ε are means over polarisations. The film is free-standing and has that mean ε, and the sunlight is AM1.5G. The sphere is far smaller than the wavelength, and a value for a range is a mean over photon energy."], "caution": "The crystal's structure or ground state is in some doubt; see the notes after the results.", "structure": {"cell": {"a": 5.023, "b": 5.849, "c": 6.018, "alpha": 88.3, "beta": 72.04, "gamma": 65.53}, "sites": [["Ni", "1a", 0, 0, 0], ["Si", "1a", 0.2894, 0.3601, 0.3793], ["Si", "1a", 0.4159, 0.6386, 0.831], ["Si", "1a", 0.7201, 0.7757, 0.1909], ["Si", "1a", 0.9055, 1.0024, 0.6559], ["P", "1a", 0.2012, 0.0323, 0.2842], ["P", "1a", 0.41, 0.2869, 0.7075], ["P", "1a", 0.6647, 0.4176, 0.087], ["P", "1a", 0.8161, 0.6823, 0.5378]], "relaxed_in": "r²SCAN", "starting_structure": "a calculated one from the Alexandria database"}, "values": {"unscreened_plasma_energy_of_free_electrons_eV": null, "polarisation_of_plasmon_and_onset": "none, as they are those of the mean ε", "lowest_plasmon_eV": null, "interband_onset_eV": 0.31, "reflectance_percent": {"450 nm": 44, "550 nm": 44, "633 nm": 42, "650 nm": 42}, "permittivity_at_633_nm": {"ε1": 19, "ε2": 9.2}, "interband_ε2": {"0.5 eV": 8.3, "0.75 eV": 9.9, "1 eV": 8.8, "1.25 eV": 7.5, "1.5 eV": 7.5, "2 eV": 9.7, "3 eV": 17, "5 eV": 17}, "colour_CIELAB": {"L*": 72, "a*": -1, "b*": 0, "C*": 1}, "sunlight_absorbed_by_an_opaque_piece_percent": 58, "daylight_through_a_10_nm_film_percent": 28, "width_of_hyperbolic_range_eV": 0.0, "absorption_of_a_small_sphere_in_water_um2_per_um3": {"400 to 700 nm": 6.4, "700 to 1350 nm": 2.3}, "mean_interband_ε2_from_800_to_2500_nm": 8.6}, "ground_state": {"method": "r²SCAN", "program": "dft", "energy_above_hull_meV_per_atom": 83, "magnetic_order": "none"}, "notes_on_the_results": {"notes": ["In this method it is a semimetal, whose few free carriers depend on how the Fermi level is smeared. Their plasma energy comes out about 0.9 eV (1.0 nearly perpendicular to the bc plane, 0.9 at 23° from c and 0.8 at 26° from b), which is too rough to count as a value, and the plasmon gets none either.", "Up to 8 eV, the mean ε₂ of the transitions between bands has local peaks of 9.9 at 0.7 eV and 18 at 3.7 eV. It first reaches 1 at 0.31 eV.", "At 633 nm, depending on the polarisation, the reflectance runs from 40 to 44%, a contrast of 4 points.", "The absorption of a small sphere of it in water has no strong, clear peak between 0.5 and 5 eV, but rises to 29 μm² per μm³ by 5 eV. The sphere's plasmon needs ε₁ near −3.5 and a small ε₂.", "From 4.74 eV to 5.21 eV, ε₁ is negative for one polarisation and positive for another. But to count as hyperbolic it has to be larger in size than ε₂ in both, and no such range is 0.05 eV wide. Within that stretch it comes nearest at 5.06 eV, where ε is −2.2 + 17i at 58° from b and 2.1 + 17i at 43° from b.", "The remaining notes are on the crystal's structure and ground state.", "The crystal's relaxation moved far from the starting structure.", "The ground state's bands, in r²SCAN, touch or overlap only slightly, and that functional can close a real gap."]}, "run_times": {"this_property": ["r²SCAN single point with independent-particle optics (9 atoms, 432 k-points, 79 bands, k·p interpolation between the k-points): 48 s on 16 vCPUs (AMD EPYC)."]}}